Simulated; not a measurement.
{"formula": "BaSrMn2O5", "space_group": "P4/mmm", "property": "relaxed structure and formation energy", "method": {"name": "r²SCAN+U (U = 1.7 eV on Mn)", "program": "dft", "known_error": "On oxides and halides with a U in our tests, it missed measured formation enthalpies by 0.03 eV per atom and volumes by 1% on average. Its competing phases and elements may have used any of our builds. Put on one zero, their energies agreed within 0.13 meV per atom in nine of ten, but about one magnetic run in fifty ended in another state."}, "notes": ["A learned potential took the relaxation's first steps, and DFT finished it. No distortion of lower symmetry was looked for, except any that an order of spins or orbitals brings, so the crystal may be unstable against one.", "The hull is built from a list of measured and predicted phases of these elements, in the same method. Most of those were relaxed by a learned potential and then loosely by DFT, which in a few left the potential's cell as it was.", "The energies of the metals with a U, and of O₂, F₂ and Cl₂, each have a shift that is fitted to measured formation enthalpies.", "A label such as O1 counts that element's sites, in the structure's order.", "The formation energy is relative to bcc Ba, fcc Sr (ferromagnetic in r²SCAN, unlike the real metal; the moments lower that metal by about 8 meV per Sr atom), Mn's fitted energy and O₂'s fitted energy.", "Our list of phases has no other structure of this formula, so none was compared.", "Its gap is called direct or indirect in the zone of the magnetic cell, which is twice as large as the crystal's primitive cell and folds its bands.", "In our tests on oxides, the gap in r²SCAN with a U missed measured ones by 0.5 eV on average, and was about as often too wide as too narrow.", "r²SCAN+U can choose the wrong magnetic order, or give one to a crystal that really has none."], "caution": "Some of these results are doubtful; see the notes after them.", "structure": {"cell": {"a": 3.866, "c": 7.925}, "sites": [["Ba", "1a", 0, 0, 0], ["Sr", "1b", 0, 0, 0.5], ["Mn", "2h", 0.5, 0.5, 0.2542], ["O", "1c", 0.5, 0.5, 0], ["O", "4i", 0, 0.5, 0.2871]], "relaxed_in": "r²SCAN+U (U = 1.7 eV on Mn)", "before_relaxation": {"source": "a calculated one from the Alexandria database", "space_group": "P4/mmm", "cell": {"a": 3.987, "c": 7.942}, "sites": [["Ba", "1a", 0, 0, 0], ["Sr", "1b", 0, 0, 0.5], ["Mn", "2h", 0.5, 0.5, 0.2517], ["O", "1c", 0.5, 0.5, 0], ["O", "4i", 0, 0.5, 0.2884]]}}, "values": {"formation_energy_eV_per_atom": -2.555, "energy_above_hull_meV_per_atom": 29, "band_gap_eV": 1.52, "gap_is_direct": false, "least_direct_gap_eV": 1.6, "density_g_per_cm3": 5.82, "volume_Å3_per_atom": 13.16, "magnetic_order": "antiferromagnetic", "kind_of_order_is_decided_in_this_method": true, "net_moment_μB_per_formula_unit": 0.0, "dimensions_of_bonding": 3, "is_polar": false, "nearest_neighbours_Å": {"Mn–O": 1.95, "Sr–O": 2.57, "Ba–O": 2.73}, "neighbours": {"Ba": "12 O (4 at 2.73 and 8 at 2.99 Å) [BaO₁₂ cuboctahedron]", "Sr": "8 O at 2.57 Å [distorted SrO₈ cube]", "Mn": "5 O (4 at 1.95 and 1 at 2.01 Å) [MnO₅ square pyramid]", "O1": "2 Mn at 2.01 Å (180° apart) and 4 Ba at 2.73 Å", "O2": "2 Mn at 1.95 Å (165° apart), 2 Sr at 2.57 Å and 2 Ba at 2.99 Å"}, "shortest_distances_of_other_pairs_Å": {"Sr–Mn": 3.36, "Ba–Mn": 3.4, "Ba–Ba": 3.87, "Sr–Sr": 3.87, "Mn–Mn": 3.87, "Ba–Sr": 3.96}, "lowest_mixture_of_other_formulas": [{"formula": "Ba2Mn2O5", "space_group": "Ama2", "share_of_atoms": 0.5, "formation_energy_eV_per_atom": -2.559, "structure_is_from": "our own calculations"}, {"formula": "Sr2Mn2O5", "space_group": "Pbam", "share_of_atoms": 0.5, "formation_energy_eV_per_atom": -2.611, "structure_is_from": "the Materials Project"}], "energy_above_that_mixture_meV_per_atom": 29}, "notes_on_the_results": {"notes": ["Through its 12 O, Ba shares faces with 4 Ba, 2 Sr and 8 Mn, and corners with 4 Ba and 8 Sr. Through its 8 O, Sr shares faces with 2 Ba, edges with 4 Sr and 8 Mn, and corners with 8 Ba. Through its 5 O, Mn shares faces with 4 Ba, edges with 4 Sr, and corners with 5 Mn (Mn–O–Mn 165 to 180°).", "Occupations of the d shells' natural orbitals, out of 1 for each spin, with U = 1.7 eV on Mn: Mn, majority 0.99 × 3, 0.95, 0.42 and minority 0.25, 0.19, 0.12, 0.10 × 2.", "The electrons with a U may settle in several states, and this is the lowest that a search found in this cell."]}, "run_times": {"relaxation_and_ground_state": ["The learned potential PET-OMat, first guess at the structure, which DFT may not use (9 atoms): 8 s on 4 vCPUs (Intel Xeon).", "r²SCAN+U single point, 17 runs (spin-polarised): from 10 s (9 atoms, 64 k-points) to 31 s (9 atoms, 810 k-points) on 4 vCPUs (AMD EPYC), summing to 5.1 min.", "r²SCAN+U single point, 4 runs (18 atoms, spin-polarised): from 9 s (144 k-points, light settings) to 20 s (192 k-points) on 16 vCPUs (AMD EPYC), summing to 58 s.", "r²SCAN+U search for the lowest filling of the orbitals, 2 runs (18 k-points, spin-polarised, light settings): 7 s (18 atoms) and 8 s (9 atoms) on 4 vCPUs (AMD EPYC).", "r²SCAN+U relaxation, 4 runs (spin-polarised): from 12 s (18 atoms, 36 k-points, 5 steps) to 26 s (9 atoms, 810 k-points, 7 steps) on 16 vCPUs, summing to 65 s.", "r²SCAN+U single point with band energies, 2 runs (18 atoms, 192 k-points, spin-polarised): 14 s (bands at 19 k-points) and 19 s (bands at 46 k-points) on 16 vCPUs (AMD EPYC).", "Together these used 64 vCPU-minutes."]}}